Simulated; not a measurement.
{"formula": "Ca5Cu2Ir2O12", "space_group": "P1", "property": "magnetic ordering temperature, exchange couplings and magnons", "method": {"name": "r²SCAN linear response, with a classical Monte Carlo", "program": "The DFT code and UppASD 6.0.2"}, "notes": ["The spins are turned slightly, with all the electrons free to relax, and the energy is mapped on E = −Σ J e·e over pairs of unit vectors, so a positive J favours parallel spins.", "The response leaves out the U with which the crystal was relaxed.", "The Curie–Weiss temperature is much rougher than an ordering temperature, and can have the wrong sign where couplings compete.", "A coupling's neighbours are the number of such pairs that an atom of its first site has, on average.", "An element's sites are numbered as they come in the structure.", "The values leave out spin–orbit coupling.", "The remaining notes are on the crystal's structure and ground state.", "The magnetic orders were compared without spin–orbit coupling, which is strong on Ir, and can change which is lowest.", "r²SCAN+U can choose the wrong magnetic order, or give one to a crystal that really has none.", "Where Cu is beyond divalent, the gap and the moments can be false: r²SCAN with a U gave both to LaCuO₃, whose films are paramagnetic metals (Wang et al., arXiv:2504.07369, 2025)."], "caution": "The crystal's structure or ground state is in some doubt; see the notes after the results.", "values": {"curie_temperature_K": 58, "mean_field_temperature_K": 115, "curie_weiss_temperature_K": -119, "model_keeps_the_order": true, "magnon_bandwidth_meV": 42, "mean_spins_with_what_they_induce_μB": {"Cu1": 0.95, "Cu2": 0.94, "Ir1": 1.83, "Ir2": 1.82}, "chief_couplings": [{"pair": "Cu1–Ir2", "distance_Å": 2.76, "neighbours": 1, "spins": "parallel", "J_meV": 2.1}, {"pair": "Cu2–Ir2", "distance_Å": 2.79, "neighbours": 1, "spins": "opposed", "J_meV": -15.9}, {"pair": "Cu1–Ir1", "distance_Å": 2.85, "neighbours": 1, "spins": "opposed", "J_meV": -14.9}, {"pair": "Cu2–Ir1", "distance_Å": 2.87, "neighbours": 1, "spins": "parallel", "J_meV": -3.7}, {"pair": "Ir1–Ir2", "distance_Å": 5.4, "neighbours": 1, "spins": "opposed", "J_meV": -2.9}, {"pair": "Ir1–Ir2", "distance_Å": 5.49, "neighbours": 1, "spins": "opposed", "J_meV": -5.4}, {"pair": "Ir1–Ir2", "distance_Å": 5.59, "neighbours": 1, "spins": "opposed", "J_meV": -4.7}, {"pair": "Ir1–Ir2", "distance_Å": 5.59, "neighbours": 2, "spins": "opposed", "J_meV": -0.2}, {"pair": "Ir1–Ir2", "distance_Å": 5.69, "neighbours": 2, "spins": "opposed", "J_meV": -3.3}, {"pair": "Ir1–Ir2", "distance_Å": 5.69, "neighbours": 1, "spins": "opposed", "J_meV": -2.2}]}, "structure": {"cell": {"a": 6.431, "b": 6.493, "c": 6.44, "alpha": 91.56, "beta": 92.22, "gamma": 90.66}, "sites": [["Ca", "1a", 0, 0, 0], ["Ca", "1a", 0.1319, 0.8517, 0.4848], ["Ca", "1a", 0.4975, 0.118, 0.8657], ["Ca", "1a", 0.6449, 0.6181, 0.6958], ["Ca", "1a", 0.7933, 0.4844, 0.2017], ["Cu", "1a", 0.216, 0.4745, 0.7562], ["Cu", "1a", 0.5594, 0.0047, 0.4096], ["Ir", "1a", 0.3872, 0.728, 0.0907], ["Ir", "1a", 0.8876, 0.2338, 0.5974], ["O", "1a", 0.1035, 0.6829, 0.1558], ["O", "1a", 0.1751, 0.1769, 0.7137], ["O", "1a", 0.2962, 0.7676, 0.7924], ["O", "1a", 0.3505, 0.0192, 0.1839], ["O", "1a", 0.4358, 0.4489, 0.9716], ["O", "1a", 0.4942, 0.7128, 0.3826], ["O", "1a", 0.5994, 0.2894, 0.5055], ["O", "1a", 0.6713, 0.7986, 0.0214], ["O", "1a", 0.7823, 0.9493, 0.6369], ["O", "1a", 0.8204, 0.2995, 0.8849], ["O", "1a", 0.9436, 0.1559, 0.3207], ["O", "1a", 0.9768, 0.5267, 0.5626]], "relaxed_in": "r²SCAN+U (U = 3 eV on Cu)", "starting_structure": "a calculated one from the Materials Project"}, "ground_state": {"method": "r²SCAN+U", "program": "dft", "energy_above_hull_meV_per_atom": 86, "magnetic_order": "ferrimagnetic"}, "notes_on_the_results": {"notes": ["In this calculation it is an insulator, with a gap of 0.40 eV. That is judged on a k-mesh, between whose points so narrow a gap may close. The moments on O1 (0.28 μB), O2 (0.15 μB), O4 (0.14 μB), O6 (0.16 μB), O8 (0.18 μB), O10 (0.17 μB), O11 (0.30 μB) and O12 (0.13 μB) count as induced, and not as spins. Induced moments are by Hirshfeld's partitioning.", "All of one atom's couplings add up to: Cu1 +16.7, Cu2 +14.1, Ir1 +32.9, Ir2 +40.8 meV. In such a sum each counts as positive where it favours this order. The model fades them out between 7 and 14 Å, and each sum is of the faded ones, though the chief couplings are given whole. In the model, parallel spins lie 27 meV per spin above this order, with the structure held.", "In the model this order is stable against every small turn, so no spiral, canting or other order lies lower.", "The magnons are from linear spin-wave theory without anisotropy, and long waves travel at 15 km/s in the fastest direction and 6.3 in the slowest.", "The response is on a k-mesh of 108 points, with a smearing of 0.05 eV.", "Moments on 4d and 5d elements, here Ir, often shrink when they're turned far, which this model leaves out.", "With the same couplings, quantum spins that all had one S would have mean-field and Curie–Weiss temperatures (S + 1)/S times as large as these classical ones. But the model's moments differ in size, and if the real spins do too, no such factor holds.", "On Cu, r²SCAN's magnons are probably too high, as Sr₂CuO₂Cl₂'s are by nearly half.", "The remaining notes are on the crystal's structure and ground state.", "The gap with spin–orbit coupling isn't given, since it didn't pass our checks.", "Its opposed Cu and Ir moments are equal, as in an antiferromagnet, and it counts as ferrimagnetic only because no symmetry relates their sites.", "The crystal has moments on Ir, which has no U, and in our tests on such compounds the gap in r²SCAN+U was typically a third of HSE06's."]}, "run_times": {"this_property": ["r²SCAN single point (21 atoms, 54 k-points, spin-polarised, light settings): 36 s on 16 vCPUs (AMD EPYC).", "r²SCAN single point with exchange couplings (21 atoms, 108 k-points, spin-polarised): 6.1 min on 16 vCPUs (Intel Xeon).", "UppASD, classical Heisenberg Monte Carlo temperature scan with the model's ground state and spin waves (4 spins and 318 couplings per cell, supercells of some thousands of spins): 1.8 min on 2 vCPUs (AMD EPYC).", "Together these used 1.8 vCPU-hours."]}}